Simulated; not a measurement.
{"formula": "Al(SH)S", "space_group": "Cmc2_1", "property": "orbital make-up of the electronic states", "method": {"name": "r²SCAN+rVV10, with Löwdin's projections of the states", "program": "our DFT code", "known_error": "In our tests on 61 crystals, our DFT code and VASP agreed within 0.05 eV on a centre and 1 point on a share nine times in ten, but another choice of orbitals often changes a share by 10 to 60% of itself, and typically moves a centre by 0.1 eV, or by 0.3 for an early metal's d and 0.7 for a metal's p."}, "notes": ["Our DFT code projects the states on free atoms' orbitals, made orthogonal by Löwdin's method, and our own script averages over energy, so counts and shares are approximate.", "A shell's centre is the mean energy of the middle 80% of its filled states, over all its element's atoms, and its marks are the means around their 10% and 90% points. Its count includes its share of the bonds, so a formally empty shell has one too.", "Energies are from the valence-band top, and states are counted down to −12 eV, or −17 for Al 3p and S 3p. A shell may have gaps between its marks, so its centre is a mean and needn't be a level. Weight in a distant band can pull a mark far out, and the centre too.", "The shares of the highest filled and the lowest empty state are means over any states that are degenerate with them. Those within 0.3 eV can differ, since a flatter band nearby can outweigh that state.", "The remaining notes are on the crystal's structure and ground state.", "The gap in r²SCAN+rVV10 is typically 20 to 30% too narrow, by our tests."], "caution": "Some of these results are doubtful; see the notes after them.", "values": {"filled_shells": {"Al 3p": {"electrons_per_atom": 1.7, "centre_eV": null, "lower_mark_eV": null, "upper_mark_eV": -2.0}, "H 1s": {"electrons_per_atom": 0.5, "centre_eV": -5.46, "lower_mark_eV": -6.5, "upper_mark_eV": -3.5}, "S 3p": {"electrons_per_atom": 4.6, "centre_eV": -3.01, "lower_mark_eV": -6.0, "upper_mark_eV": -1.1}}, "shares_within_0.3_eV_of_the_valence_band_top_percent": {"S 3p": 95, "Al 3p": 4, "the rest": 2}, "shares_within_0.3_eV_of_the_conduction_band_bottom_percent": {"S 3p": 27, "Al 3p": 8, "H 1s": 6, "the rest": 59}, "shares_of_the_highest_filled_state_percent": {"S 3p": 96, "Al 3p": 3, "the rest": 1}, "shares_of_the_lowest_empty_state_percent": {"S 3p": 26, "Al 3p": 8, "H 1s": 7, "the rest": 58}}, "structure": {"cell": {"a": 3.456, "b": 16.533, "c": 4.846}, "sites": [["Al", "4a", 0, 0.1908, 0], ["H", "4a", 0, 0.4347, 0.2621], ["S", "4a", 0, 0.2069, 0.502], ["S", "4a", 0, 0.4093, 0.5264]], "relaxed_in": "r²SCAN+rVV10", "starting_structure": "a calculated one, made by putting other elements into a structure from the Materials Project or the Crystallography Open Database and relaxing it with the learned potential PET-OMat"}, "ground_state": {"method": "r²SCAN+rVV10", "program": "our DFT code", "energy_above_hull_meV_per_atom": 15, "magnetic_order": "none"}, "notes_on_the_results": {"notes": ["Part of Al 3p lies far down, among the s bands, which pull its lower mark down to −13.7 eV, and can pull its centre too, which comes out at −6.97 eV, so neither is given as a value.", "The rest of the states lies in shells that aren't named, such as most elements' outer s, or in no orbital, as between the atoms. At the conduction-band bottom it is so large that the named shells are a poor description."]}, "run_times": {"this_property": ["Our DFT code, r²SCAN+rVV10 single point with density of states (8 atoms, 320 k-points, 3,072-point k-mesh for the density of states): 24 s on 16 vCPUs (Intel Xeon)."]}}